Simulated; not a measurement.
{"formula": "Sr4As2O", "space_group": "I4/mmm", "property": "Seebeck coefficient against doping and temperature", "of": {"carriers": "holes"}, "method": {"name": "Boltzmann equation at a constant relaxation time, on HSE06's bands with spin–orbit coupling, as our own script fitted them to its levels and r²SCAN's", "program": "The DFT code and BoltzTraP2 26.3.1", "known_error": "In our only tests with gaps over 1 eV in r²SCAN, on three oxides and TiCoSb, whose gaps reach 2.2 eV, it fell short of all 14 measured coefficients, typically by a third. Our checks add no k-points between the lines that a note describes, so a value can occasionally be off by several times what they show, above all where many bands cross near an edge, as in a supercell."}, "notes": ["Each mass is that of one parabolic band with as many holes and the same conductivity or Seebeck coefficient.", "The values without an axis are for grains of all orientations side by side.", "While one sign of carrier conducts, the coefficient depends on how the relaxation time changes with energy, and not on its length. The second set of values has scattering in proportion to the density of states, which in doped crystals missed measurements by more, nearly always falling short, and sometimes had the wrong sign.", "The highest power factor is sought among the dopings of 10¹⁷ to 10²¹ per cm³ that give the coefficient the carriers' own sign, and leave the Fermi level within 0.5 eV of the gap.", "Doping only moves the Fermi level in the static crystal's bands, which is crude at 10²¹ per cm³. Phonon drag and polarons are left out, and whether the crystal can be so doped or so heated isn't calculated.", "The remaining notes are on the crystal's structure and ground state.", "The gap in r²SCAN+rVV10 is typically 20 to 30% too narrow, by our tests."], "structure": {"cell": {"a": 4.827, "c": 16.284}, "sites": [["Sr", "4c", 0, 0.5, 0], ["Sr", "4e", 0, 0, 0.1731], ["As", "4e", 0, 0, 0.364], ["O", "2a", 0, 0, 0]], "relaxed_in": "r²SCAN+rVV10", "starting_structure": "a calculated one from the Materials Project"}, "values": {"net_doping_per_cm3": [1e+18, 1e+19, 1e+20, 1e+21], "seebeck_coefficient_microvolt_per_K": {"300 K": [529, 332, 148, 44], "600 K": [620, 422, 231, 90], "900 K": [682, 484, 291, 129]}, "seebeck_coefficient_with_scattering_by_density_of_states_microvolt_per_K": {"300 K": [478, 282, 104, 3], "600 K": [561, 363, 172, 24], "900 K": [613, 415, 220, 54]}, "seebeck_coefficient_by_axis_microvolt_per_K": {"a": {"300 K": [533, 336, 152, 46], "600 K": [624, 426, 234, 94], "900 K": [688, 490, 296, 135]}, "c": {"300 K": [511, 314, 132, 32], "600 K": [599, 401, 210, 60], "900 K": [652, 454, 259, 88]}}, "conductivity_over_relaxation_time_1e18_per_ohm_m_s": {"300 K": [0.035, 0.35, 3.3, 22], "600 K": [0.03, 0.3, 2.8, 20], "900 K": [0.025, 0.25, 2.4, 19]}, "conductivity_over_relaxation_time_by_axis_1e18_per_ohm_m_s": {"a": {"300 K": [0.043, 0.43, 4.2, 28], "600 K": [0.037, 0.37, 3.6, 27], "900 K": [0.032, 0.31, 3.1, 25]}, "c": {"300 K": [0.02, 0.2, 1.7, 8.8], "600 K": [0.015, 0.14, 1.3, 7.8], "900 K": [0.011, 0.11, 1.0, 6.5]}}, "undoped_seebeck_coefficient_microvolt_per_K": {"900 K": -500}, "undoped_seebeck_coefficient_with_scattering_by_density_of_states_microvolt_per_K": {"900 K": -937}, "undoped_seebeck_coefficient_by_axis_microvolt_per_K": {"a": {"900 K": -508}, "c": {"900 K": -449}}, "undoped_conductivity_over_relaxation_time_1e18_per_ohm_m_s": {"900 K": 0.00011}, "undoped_conductivity_over_relaxation_time_by_axis_1e18_per_ohm_m_s": {"a": {"900 K": 0.00015}, "c": {"900 K": 4.5e-05}}, "undoped_carriers_of_each_sign_per_cm3": {"900 K": 1100000000000000.0}, "fermi_level_below_the_valence_band_top_eV": {"300 K": [-0.09, -0.03, 0.05, 0.22], "600 K": [-0.25, -0.13, 0.0, 0.2], "900 K": [-0.43, -0.25, -0.06, 0.17]}, "conductivity_mass_in_electron_masses": {"300 K": [0.8, 0.8, 0.84, 1.3], "600 K": [0.95, 0.95, 1.0, 1.4], "900 K": [1.1, 1.1, 1.2, 1.5]}, "seebeck_mass_in_electron_masses": {"300 K": [1.3, 1.3, 1.3, 1.5], "600 K": [1.3, 1.3, 1.3, 1.6], "900 K": [1.4, 1.4, 1.5, 1.7]}, "highest_power_factor_over_relaxation_time_1e10_W_per_m_K2_s": {"300 K": 7.4, "600 K": 18, "900 K": 31}, "doping_at_that_power_factor_per_cm3": {"300 K": 1e+20, "600 K": 3e+20, "900 K": 9e+20}, "seebeck_coefficient_at_that_power_factor_microvolt_per_K": {"300 K": 151, "600 K": 147, "900 K": 138}, "gap_of_these_bands_eV": 1.75}, "ground_state": {"method": "r²SCAN+rVV10", "program": "dft", "energy_above_hull_meV_per_atom": 0, "magnetic_order": "none"}, "notes_on_the_results": {"notes": ["The bands are r²SCAN's, corrected by a fit to HSE06's own levels at 44 k-points. Near the edges the fit misses a point that is left out of it by about 6 meV, on average.", "The bands have a gap of 1.75 eV, against a gap of 1.47 eV in r²SCAN with spin–orbit coupling.", "Within 0.3 eV of their top, the valence bands have maxima at Γ (one valley, shared by 2 bands) and at Γ (one valley, 0.28 eV lower).", "The sums count the calculated bands' states within 1.2 eV of the band edges, with BoltzTraP2's limit on the Fermi function's argument (fd._FD_XMAX) set to 60. For the second set, our script finds the mean squared velocity at each energy in bins of 0.005 meV, on up to eight randomly shifted k-meshes.", "BoltzTraP2 interpolated the bands from 194 k-points that symmetry leaves distinct, and misses further points near the edges by about 1 meV. The crystal's lattice planes lie up to 8.1 Å apart, so each k-point near a band edge was put on a line of 12 across the zone, at right angles to those planes. As a check, the sums were repeated with lines of half as many, and with a Fourier series that is smoother from one line to the next, each time with other random shifts. That changes the given tables of Seebeck coefficients and conductivities by 2% or less, with a coefficient's size taken as at least 86 μV/K and at most 500.", "The undoped values hang on the gap, and the coefficient above all on the assumption that electrons and holes have the same relaxation time. At 900 K they hold only for a perfect crystal, since a real one's defects can outnumber so few carriers. At 300 and 600 K so few carriers cross the gap that they aren't given."]}, "run_times": {"this_property": ["r²SCAN single point, 2 runs (7 atoms): 6 s (75 k-points) and 7 s (243 k-points) on 4 vCPUs (AMD EPYC).", "r²SCAN single point with band energies, 2 runs (7 atoms, 75 k-points): 6 s (bands at 6 k-points) and 13 s (bands at 39 k-points) on 4 vCPUs (AMD EPYC).", "r²SCAN+SOC single point with band energies, 4 runs (7 atoms, 75 k-points): from 8 s (bands at 30 k-points) to 16 s (bands at 122 k-points) on 16 vCPUs, summing to 50 s.", "r²SCAN+SOC single point with band energies, 3 runs (7 atoms, 75 k-points): from 11 s (bands at 8 k-points) to 13 s (bands at 4 k-points) on 4 vCPUs (AMD EPYC), summing to 36 s.", "Gaussian-process model of a hybrid's correction to the bands, 3 runs: 1 s each on 4 vCPUs (Intel Xeon), summing to 3 s.", "HSE06+SOC single point with band energies, 2 runs (7 atoms, 32 k-points, light settings): 72 s (bands at 16 k-points) and 83 s (bands at 20 k-points) on 16 vCPUs (AMD EPYC).", "BoltzTraP2, band interpolation and Boltzmann transport, 3 runs (7 atoms, 9 bands): from 10 s (194 irreducible k-points) to 11 s (134 irreducible k-points) on 4 vCPUs (AMD EPYC), summing to 31 s.", "BoltzTraP2, band interpolation and search for valleys (7 atoms, 9 bands, 78 irreducible k-points): 3 s on 4 vCPUs (AMD EPYC).", "Together these used 62 vCPU-minutes."]}}